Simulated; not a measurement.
{"formula": "Ba3SrBi6Se13", "space_group": "P2_1/m", "property": "Bader charges", "method": {"name": "r²SCAN+rVV10, with Bader's analysis of the density", "program": "our DFT code", "known_error": "In our tests on over 100 crystals, our DFT code's and VASP's mean charges of an element differed by 0.01 e in the median, and by about 0.3 e at most, in perchlorates, where our DFT code's match a calculation with all the electrons."}, "notes": ["Sites are numbered by element in the order of the structure's list, and are given only where an element's atoms differ by 0.05 e or more.", "A Bader charge is not an oxidation state: in a salt it's usually smaller, and in an alloy it also counts how the atoms share the space.", "Our own script averages the atoms' charges, and gives any maximum of the density on a bond between two like atoms of a non-metal or metalloid to those atoms.", "The values leave out spin–orbit coupling.", "The remaining notes are on the crystal's structure and ground state.", "The ground state's band edges weren't searched for again with spin–orbit coupling, so its gap with that may be too wide. The ground state's two gaps alone don't show whether spin–orbit coupling has inverted the bands.", "Without spin–orbit coupling, the gap in r²SCAN+rVV10 of a compound of Pb, Bi or Po can be far wider than the real one, as it is in PbTe and Bi₂Te₃.", "With spin–orbit coupling a gap in r²SCAN+rVV10 is usually too narrow, unless the bands are inverted, so it needn't be nearer the real one than the gap without."], "values": {"mean_charges_e": {"Ba": 1.46, "Sr": 1.5, "Bi": 1.13, "Se": -0.98}, "charges_of_unlike_sites_e": {"Bi1": 1.09, "Bi2": 1.21, "Bi3": 1.13, "Bi4": 1.11, "Bi5": 1.14, "Bi6": 1.12, "Se1": -0.96, "Se2": -1.12, "Se3": -0.85, "Se4": -0.92, "Se5": -1.14, "Se6": -0.97, "Se7": -0.92, "Se8": -1.13, "Se9": -0.94, "Se10": -0.93, "Se11": -1.08, "Se12": -0.85, "Se13": -0.87}, "mean_basin_volumes_Å3": {"Ba": 27.1, "Sr": 19.2, "Bi": 24.5, "Se": 34.4}}, "structure": {"cell": {"a": 17.352, "b": 4.278, "c": 18.722, "beta": 90.74}, "sites": [["Ba", "2e", 0.0178, 0.25, 0.3445], ["Ba", "2e", 0.232, 0.25, 0.1776], ["Ba", "2e", 0.7531, 0.25, 0.2659], ["Sr", "2e", 0.4871, 0.25, 0.2471], ["Bi", "2e", 0.1731, 0.25, 0.5248], ["Bi", "2e", 0.3964, 0.25, 0.9804], ["Bi", "2e", 0.4184, 0.25, 0.5771], ["Bi", "2e", 0.6716, 0.25, 0.6181], ["Bi", "2e", 0.8109, 0.25, 0.0436], ["Bi", "2e", 0.9906, 0.25, 0.8836], ["Se", "2e", 0.1049, 0.25, 0.0346], ["Se", "2e", 0.1251, 0.25, 0.6641], ["Se", "2e", 0.2235, 0.25, 0.364], ["Se", "2e", 0.2664, 0.25, 0.8768], ["Se", "2e", 0.3908, 0.25, 0.7208], ["Se", "2e", 0.4607, 0.25, 0.4109], ["Se", "2e", 0.5207, 0.25, 0.0884], ["Se", "2e", 0.6388, 0.25, 0.7603], ["Se", "2e", 0.6898, 0.25, 0.9416], ["Se", "2e", 0.696, 0.25, 0.4451], ["Se", "2e", 0.8967, 0.25, 0.7667], ["Se", "2e", 0.921, 0.25, 0.1721], ["Se", "2e", 0.9259, 0.25, 0.5136]], "relaxed_in": "r²SCAN+rVV10", "starting_structure": "a guess, made by putting other elements into another crystal's structure, and relaxing or resizing it with learned potentials"}, "ground_state": {"method": "r²SCAN+rVV10", "program": "our DFT code", "energy_above_hull_meV_per_atom": 0, "magnetic_order": "none"}, "run_times": {"this_property": ["Our DFT code, r²SCAN+rVV10 single point with Bader charges (46 atoms, 32 k-points): 86 s on 16 vCPUs (AMD EPYC)."]}}